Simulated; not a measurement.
{"formula": "BaAgRhF6", "space_group": "P312", "property": "phonon spectrum", "method": {"name": "harmonic phonons by finite displacements in r²SCAN", "program": "Our DFT code for the forces and phonopy 4.13 for the interpolation, with our own scripts for the force constants and sums", "known_error": "In our tests of r²SCAN, 11 of 136 crystals with a measured structure had an imaginary mode, and in 7 crystals whose lowest mode was at 20i to 73i cm⁻¹, VASP's lay within 9 cm⁻¹ of it."}, "notes": ["The force constants are from frozen waves at 4 distinct wavevectors, on a superlattice that is at least 10 Å across.", "The LO–TO splitting is from Born charges and ε∞ found by perturbation theory in our DFT code with r²SCAN.", "The optical frequencies at Γ are without the shift of the longitudinal modes.", "The zone's boundary is listed only where a wave doubles the cell.", "The dispersion's lines are in the reciprocal axes of the conventional cell, and run from Γ up to the wave that doubles the primitive cell. A point with * is interpolated, which is least sure for the lowest branches, and can make a real mode imaginary. At ζ = 0 the longitudinal modes have their shift for that direction.", "A negative frequency is an imaginary one.", "The remaining notes are on the crystal's structure and ground state.", "r²SCAN puts Cu's and Ag's filled d levels too high, so such a compound's gap is typically 1 to 2 eV too narrow, and can close."], "caution": "Some of these results are doubtful; see the notes after them.", "values": {"has_imaginary_modes": true, "most_imaginary_frequency_cm-1": -44, "most_imaginary_at": "Γ", "highest_frequency_cm-1": 549, "optical_frequencies_at_gamma_cm-1": [-44, 71, 71, 81, 97, 97, 152, 152, 180, 201, 201, 203, 230, 230, 253, 282, 282, 304, 481, 481, 487, 487, 487, 527], "highest_longitudinal_frequency_at_gamma_cm-1": 549, "frequencies_at_zone_boundary_cm-1": {"M": [-37, 19, 40, 65, 67, 82, 86, 99, 111, 147, 152, 163, 194, 201, 209, 243, 243, 255, 278, 279, 307, 479, 488, 488, 489, 523, 542], "L": [-25, 23, 39, 54, 70, 83, 95, 106, 106, 140, 146, 175, 175, 201, 205, 239, 249, 259, 266, 295, 301, 481, 490, 492, 499, 508, 523], "A": [42, 52, 52, 58, 75, 75, 84, 84, 116, 147, 147, 188, 197, 205, 205, 225, 225, 264, 282, 282, 304, 478, 478, 488, 488, 525, 546]}, "dispersion_cm-1": {"(ζ, 0, 0)": {"ζ = 0": [-44, 0, 0, 0, 71, 77, 81, 97, 100, 152, 180, 181, 201, 203, 204, 230, 231, 253, 282, 289, 304, 481, 481, 487, 487, 527, 549], "ζ = 1/4*": [-40, 18, 35, 55, 60, 80, 85, 95, 97, 155, 169, 170, 197, 197, 209, 237, 238, 255, 280, 282, 307, 479, 484, 484, 491, 526, 546], "ζ = 1/2": [-37, 19, 40, 65, 67, 82, 86, 99, 111, 147, 152, 163, 194, 201, 209, 243, 243, 255, 278, 279, 307, 479, 488, 488, 489, 523, 542]}, "(ζ, ζ, 0)": {"ζ = 0": [-44, 0, 0, 0, 71, 77, 81, 97, 100, 152, 180, 181, 201, 203, 204, 230, 231, 253, 282, 289, 304, 481, 481, 487, 487, 527, 549], "ζ = 1/3*": [-35, 23, 33, 64, 65, 89, 89, 97, 114, 150, 152, 154, 200, 202, 202, 242, 251, 254, 275, 283, 302, 477, 479, 488, 508, 525, 531], "ζ = 1/2": [-37, 19, 40, 65, 67, 82, 86, 99, 111, 147, 152, 163, 194, 201, 209, 243, 243, 255, 278, 279, 307, 479, 488, 488, 489, 523, 542]}, "(0, 0, ζ)": {"ζ = 0": [-19, 0, 0, 0, 71, 71, 86, 97, 97, 152, 152, 201, 201, 203, 209, 230, 230, 257, 282, 282, 304, 481, 481, 487, 487, 527, 546], "ζ = 1/4*": [27, 28, 39, 44, 71, 73, 86, 99, 100, 146, 152, 191, 199, 208, 208, 225, 230, 260, 282, 283, 304, 478, 482, 485, 489, 526, 546], "ζ = 1/2": [42, 52, 52, 58, 75, 75, 84, 84, 116, 147, 147, 188, 197, 205, 205, 225, 225, 264, 282, 282, 304, 478, 478, 488, 488, 525, 546]}}, "density_of_states": {"bin_width_cm-1": 40, "percent_of_modes": [7, 11, 13, 7, 10, 8, 12, 7, 0, 0, 0, 3, 13, 7], "percent_imaginary": 3.4}, "mean_frequency_cm-1": null, "zero_point_energy_meV_per_atom": null, "vibrational_entropy_J_per_K_mol_atoms": null, "isochoric_heat_capacity_J_per_K_mol_atoms": null}, "structure": {"cell": {"a": 5.883, "c": 5.257}, "sites": [["Ag", "1a", 0, 0, 0], ["Ba", "1d", "1/3", "2/3", 0.5], ["Rh", "1e", "2/3", "1/3", 0], ["F", "6l", 0.389, 0.0548, 0.7859]], "relaxed_in": "r²SCAN", "starting_structure": "a calculated one from the Alexandria database"}, "ground_state": {"method": "r²SCAN", "program": "our DFT code", "energy_above_hull_meV_per_atom": 59, "magnetic_order": "none"}, "notes_on_the_results": {"notes": ["There are imaginary modes at 3 of the 4 wavevectors that were calculated. The lowest calculated mode is 44i cm⁻¹ at Γ. It has 53% of its kinetic energy on F, 25% on Ag and 14% on Rh. F moves furthest. So the crystal would distort at 0 K, unless zero-point motion prevents it. Heat can make such a structure stable, which harmonic phonons can't show.", "The sums over the modes don't count as values, since they need every mode to be real. With every imaginary mode, which is 3.4% of all, taken as a real one of the same size, the sums over the zone give a mean frequency of 232 cm⁻¹, a zero-point energy of 43.1 meV per atom, and at 298 K an entropy of 32.0 and a heat capacity of 21.8 J/(K·mol of atoms). The lowest gap in the spectrum runs from 118 to 137 cm⁻¹."]}, "run_times": {"this_property": ["Our DFT code, r²SCAN single point, 13 runs (9 atoms, 192 k-points): 22 to 43 s each on 4 vCPUs (AMD EPYC), summing to 8.2 min.", "Our DFT code, r²SCAN single point, 34 runs (18 atoms, 96 k-points): 18 to 28 s each on 16 vCPUs (AMD EPYC), summing to 13 min.", "Our DFT code, r²SCAN DFPT permittivity and Born charges with their ground state (9 atoms, 5×5×5 k-mesh, further k-points of its own for the field's response): 10 s on 16 vCPUs (AMD EPYC).", "phonopy, phonon spectrum and thermal properties from given force constants (9 atoms): 2 s on 4 vCPUs (AMD EPYC).", "phonopy, phonon density of states from given force constants (9 atoms): 2 s on 4 vCPUs (AMD EPYC).", "phonopy, phonon dispersion from given force constants (9 atoms): 1 s on 4 vCPUs (AMD EPYC).", "Together these used 4.0 vCPU-hours."]}}